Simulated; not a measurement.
{"formula": "Ba3Ag2S4", "space_group": "C2/m", "property": "phonon spectrum", "method": {"name": "harmonic phonons by finite displacements in r²SCAN+rVV10", "program": "The DFT code for the forces and phonopy 4.13 for the interpolation, with our own scripts for the force constants and sums", "known_error": "In our tests of r²SCAN on insulators without moments, the highest optical frequency at Γ, without any longitudinal shift, was typically 1.3% from the measured one (91 crystals) and the entropy at 298 K 1.2% (62), with nine in ten within about 6 and 4%, but one soft polar mode was 30% too low."}, "notes": ["The force constants are from frozen waves at 6 distinct wavevectors, on a superlattice that is at least 8 Å across.", "The LO–TO splitting is from Born charges and ε∞ found by perturbation theory with r²SCAN.", "The optical frequencies at Γ are without the shift of the longitudinal modes.", "On a superlattice under 10 Å across the displacements may be off by 5% or more, since it has few of the long waves on which they rest.", "The sums over the modes are given whether or not the crystal survives to each temperature, and leave out anharmonicity and thermal expansion.", "An instability between the calculated wavevectors could be missed, as could a weak one to a uniform strain.", "The Debye temperature is that of a Debye spectrum with the same mean frequency, and can lie far from the usual one, which rests on the sound waves.", "The dispersion's lines are in the reciprocal axes of the conventional cell, and run from Γ up to the wave that doubles the primitive cell. A point with * is interpolated, which is least sure for the lowest branches, and can make a real mode imaginary. At ζ = 0 the longitudinal modes have their shift for that direction. On a superlattice under 10 Å across, a low mode with * can be off by half or more, as one was in our test of HfVGe.", "Wavevectors q are in the reciprocal axes of the conventional cell.", "The remaining notes are on the crystal's structure and ground state.", "r²SCAN+rVV10 puts Cu's and Ag's filled d levels too high, so such a compound's gap is typically 0.6 to 1.1 eV too narrow, and can close."], "structure": {"cell": {"a": 14.461, "b": 4.246, "c": 9.272, "beta": 124.04}, "sites": [["Ag", "4i", 0.3161, 0, 0.625], ["Ba", "2a", 0, 0, 0], ["Ba", "4i", 0.3662, 0, 0.278], ["S", "4i", 0.0833, 0, 0.4015], ["S", "4i", 0.32, 0, 0.9065]], "relaxed_in": "r²SCAN+rVV10", "starting_structure": "a calculated one from the Alexandria database"}, "values": {"has_imaginary_modes": false, "highest_frequency_cm-1": 270, "optical_frequencies_at_gamma_cm-1": [52, 55, 58, 63, 70, 77, 84, 85, 89, 101, 116, 119, 134, 139, 158, 163, 176, 195, 202, 210, 212, 234, 242, 257], "highest_longitudinal_frequency_at_gamma_cm-1": 270, "frequencies_at_zone_boundary_cm-1": {"q = (0, 0, 1/2)": [33, 39, 43, 47, 63, 66, 67, 74, 79, 86, 86, 88, 90, 97, 120, 133, 154, 156, 175, 197, 201, 204, 209, 229, 229, 253, 270], "q = (1, 0, 1/2)": [34, 35, 53, 57, 58, 64, 64, 73, 76, 78, 81, 88, 92, 93, 128, 134, 144, 162, 174, 186, 197, 197, 198, 231, 248, 259, 260], "q = (1/2, 1/2, 0)": [38, 42, 57, 60, 67, 71, 75, 75, 84, 87, 94, 96, 100, 109, 123, 160, 166, 172, 199, 204, 210, 213, 214, 230, 231, 239, 243], "q = (1/2, 1/2, 1/2)": [39, 42, 61, 66, 66, 71, 74, 76, 82, 85, 91, 94, 101, 104, 128, 157, 169, 174, 195, 210, 212, 213, 213, 217, 228, 240, 251], "q = (1, 0, 0)": [41, 48, 51, 54, 54, 55, 55, 65, 71, 85, 89, 92, 97, 110, 120, 128, 158, 163, 171, 193, 194, 197, 198, 239, 242, 253, 256]}, "dispersion_cm-1": {"(ζ, 0, 0)": {"ζ = 0": [0, 0, 0, 52, 55, 58, 63, 70, 77, 85, 85, 89, 102, 116, 123, 134, 158, 162, 176, 184, 195, 202, 211, 234, 236, 257, 267], "ζ = 1/2*": [26, 29, 46, 49, 59, 61, 62, 67, 76, 76, 84, 91, 100, 109, 128, 131, 160, 163, 169, 185, 196, 200, 207, 235, 239, 255, 263], "ζ = 1": [41, 48, 51, 54, 54, 55, 55, 65, 71, 85, 89, 92, 97, 110, 120, 128, 158, 163, 171, 193, 194, 197, 198, 239, 242, 253, 256]}, "(0, ζ, 0)": {"ζ = 0": [0, 0, 0, 52, 55, 58, 63, 70, 77, 84, 86, 89, 101, 116, 119, 139, 158, 163, 169, 176, 202, 211, 212, 234, 242, 254, 257], "ζ = 1/2*": [40, 40, 58, 59, 66, 71, 73, 81, 82, 85, 97, 97, 99, 101, 126, 162, 164, 172, 201, 206, 212, 213, 215, 218, 233, 239, 247], "ζ = 1": [41, 48, 51, 54, 54, 55, 55, 65, 71, 85, 89, 92, 97, 110, 120, 128, 158, 163, 171, 193, 194, 197, 198, 239, 242, 253, 256]}, "(0, 0, ζ)": {"ζ = 0": [0, 0, 0, 52, 55, 58, 63, 70, 77, 85, 85, 89, 101, 116, 120, 134, 155, 158, 176, 195, 202, 210, 211, 215, 234, 257, 268], "ζ = 1/4*": [19, 25, 43, 47, 56, 61, 64, 73, 75, 79, 86, 92, 97, 109, 120, 134, 154, 157, 175, 196, 202, 205, 211, 222, 231, 255, 269], "ζ = 1/2": [33, 39, 43, 47, 63, 66, 67, 74, 79, 86, 86, 88, 90, 97, 120, 133, 154, 156, 175, 197, 201, 204, 209, 229, 229, 253, 270]}}, "density_of_states": {"bin_width_cm-1": 20, "percent_of_modes": [0, 4, 11, 17, 15, 6, 3, 4, 8, 6, 12, 6, 7, 0]}, "mean_frequency_cm-1": 132, "mean_frequency_by_element_cm-1": {"Ag": 73, "Ba": 89, "S": 195}, "debye_temperature_of_the_mean_frequency_K": 254, "widest_gap_cm-1": 0, "zero_point_energy_meV_per_atom": 24.6, "vibrational_free_energy_meV_per_atom": {"50 K": 23, "100 K": 17, "200 K": -8, "298 K": -45, "600 K": -202, "1000 K": -469}, "vibrational_entropy_J_per_K_mol_atoms": {"50 K": 6.7, "100 K": 16.8, "200 K": 31.2, "298 K": 40.6, "600 K": 57.6, "1000 K": 70.3}, "isochoric_heat_capacity_J_per_K_mol_atoms": {"50 K": 10.7, "100 K": 18.2, "200 K": 22.8, "298 K": 23.9, "600 K": 24.7, "1000 K": 24.8}, "isochoric_specific_heat_at_298_K_J_per_g_K": 0.285, "mean_on_site_force_constant_N_per_m": {"Ag": 42, "Ba": 76, "S": 76}, "rms_displacement_along_one_axis_at_298_K_Å": {"Ag": 0.144, "Ba": 0.103, "S": 0.104}, "rms_displacement_along_one_axis_at_0_K_Å": {"Ag": 0.051, "Ba": 0.04, "S": 0.055}, "rms_displacement_by_axis_at_298_K_Å": {"Ag": {"a": 0.15, "b": 0.15, "c": 0.119}, "Ba": {"a": 0.106, "b": 0.101, "c": 0.107}, "S": {"a": 0.103, "b": 0.104, "c": 0.102}}}, "ground_state": {"method": "r²SCAN+rVV10", "program": "dft", "energy_above_hull_meV_per_atom": 10, "magnetic_order": "none"}, "notes_on_the_results": {"notes": ["The zone's boundary is listed only where a wave doubles the cell. The softest mode there has 87% of its kinetic energy on Ba and 12% on S, and moves the atoms mostly along b. Ba moves furthest.", "The spectrum has no gap wider than 6 cm⁻¹."]}, "run_times": {"this_property": ["r²SCAN+rVV10 single point, 81 runs: from 8 s (9 atoms, 128 k-points) to 24 s (18 atoms, 64 k-points) on 16 vCPUs (AMD EPYC), summing to 22 min.", "r²SCAN DFPT permittivity and Born charges with their ground state (9 atoms, 81 k-points, further k-points of its own for the field's response): 24 s on 16 vCPUs (AMD EPYC).", "phonopy, phonon spectrum and thermal properties from given force constants (9 atoms): 3 s on 4 vCPUs (AMD EPYC).", "phonopy, phonon density of states from given force constants (9 atoms): 2 s on 4 vCPUs (AMD EPYC).", "phonopy, phonon dispersion from given force constants (9 atoms): 1 s on 4 vCPUs (AMD EPYC).", "Together these used 6.1 vCPU-hours."]}}